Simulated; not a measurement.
{"formula": "Ca2Al(SO4)2ClF2·4H2O", "space_group": "I4/m", "property": "Bader charges", "method": {"name": "r²SCAN, with Bader's analysis of the density", "program": "our DFT code", "known_error": "In our tests on over 100 crystals, our DFT code's and VASP's mean charges of an element differed by 0.01 e in the median, and by about 0.3 e at most, in perchlorates, where our DFT code's match a calculation with all the electrons."}, "notes": ["Sites are numbered by element in the order of the structure's list, and are given only where an element's atoms differ by 0.05 e or more.", "A Bader charge is not an oxidation state: in a salt it's usually smaller, and in an alloy it also counts how the atoms share the space.", "Our own script averages the atoms' charges, and gives any maximum of the density on a bond between two like atoms of a non-metal or metalloid to those atoms.", "The remaining notes are on the crystal's structure and ground state.", "The gap in r²SCAN is typically 20 to 30% too narrow, by our tests."], "structure": {"cell": {"a": 6.842, "c": 13.266}, "sites": [["Ca", "4e", 0, 0, 0.2997], ["Al", "2a", 0, 0, 0], ["H", "16i", 0.1062, 0.3371, 0.0601], ["S", "4d", 0, 0.5, 0.25], ["Cl", "2b", 0, 0, 0.5], ["O", "8h", 0.0502, 0.2759, 0], ["O", "16i", 0.067, 0.6631, 0.3148], ["F", "4e", 0, 0, 0.1323]], "relaxed_in": "r²SCAN", "starting_structure": "a measured one from the Crystallography Open Database"}, "values": {"mean_charges_e": {"Ca": 1.68, "Al": 2.63, "H": 0.66, "S": 4.09, "Cl": -0.79, "O": -1.41, "F": -0.87}, "charges_of_unlike_sites_e": {"O1": -1.33, "O2": -1.44}, "mean_basin_volumes_Å3": {"Ca": 12.1, "Al": 3.1, "H": 1.7, "S": 3.5, "Cl": 33.2, "O": 16.5, "F": 15.6}}, "ground_state": {"method": "r²SCAN", "program": "our DFT code", "energy_above_hull_meV_per_atom": 2, "magnetic_order": "none"}, "run_times": {"this_property": ["Our DFT code, r²SCAN single point with Bader charges (28 atoms, 128 k-points): 15 s on 16 vCPUs (AMD EPYC)."]}}